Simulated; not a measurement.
{"formula": "Hf3Mo3AsP2", "space_group": "P-62m", "property": "relaxed structure and formation energy", "method": {"name": "r²SCAN", "program": "dft", "known_error": "On compounds other than oxides and halides in our tests, it missed measured formation enthalpies by 0.06 eV per atom and volumes by 1.6% on average. Its competing phases and elements may have used any of our builds. Put on one zero, their energies agreed within 0.13 meV per atom in nine of ten, but about one magnetic run in fifty ended in another state."}, "notes": ["A learned potential took the relaxation's first steps, and DFT finished it. No distortion of lower symmetry was looked for, except any that an order of spins or orbitals brings, so the crystal may be unstable against one.", "The values with spin–orbit coupling rest on a further run, with no atom moved. All the others leave it out.", "The hull is built from a list of measured and predicted phases of these elements, in the same method. Most of those were relaxed by a learned potential and then loosely by DFT, which in a few left the potential's cell as it was.", "In our tests the cohesive energies of 22 transition metals missed by 0.4 eV per atom on average, and a compound carries its elements' errors in proportion.", "The states at the Fermi level are averaged over about 0.1 eV.", "Our list of phases has no other structure of this formula, so none was compared."], "values": {"formation_energy_eV_per_atom": -0.883, "energy_above_hull_meV_per_atom": 76, "cohesive_energy_eV_per_atom": 5.95, "band_gap_eV": 0.0, "states_at_fermi_level_per_eV_per_atom": 0.37, "unenhanced_sommerfeld_coefficient_mJ_per_K2_per_mol_of_atoms": 0.87, "density_g_per_cm3": 11.01, "volume_Å3_per_atom": 16.09, "magnetic_order": "none", "formation_energy_with_spin_orbit_eV_per_atom": -0.883, "band_gap_with_spin_orbit_eV": 0.0, "states_at_fermi_level_with_spin_orbit_per_eV_per_atom": 0.35, "dimensions_of_bonding": 3, "is_polar": false, "nearest_neighbours_Å": {"Mo–As": 2.5, "Mo–P": 2.61, "Hf–P": 2.73}, "neighbours": {"Hf": "4 P at 2.73 Å, 1 As at 2.83 Å, 6 Mo (2 at 2.89 and 4 at 3.02 Å) and 6 Hf (2 at 3.46 and 4 at 3.65 Å)", "Mo": "2 As at 2.50 Å, 2 P at 2.61 Å, 6 Hf (2 at 2.89 and 4 at 3.02 Å) and 2 Mo at 3.13 Å", "As": "6 Mo at 2.50 Å and 3 Hf at 2.83 Å [AsMo₆Hf₃ tricapped trigonal prism]", "P": "3 Mo at 2.61 Å and 6 Hf at 2.73 Å"}, "lowest_mixture_of_other_formulas": [{"formula": "HfMoP", "space_group": "P-62m", "share_of_atoms": 0.5, "formation_energy_eV_per_atom": -1.034, "structure_is_from": "the Materials Project"}, {"formula": "Hf3Mo3As2P", "space_group": "P-62m", "share_of_atoms": 0.5, "formation_energy_eV_per_atom": -0.884, "structure_is_from": "OQMD"}], "energy_above_that_mixture_meV_per_atom": 76}, "structure": {"cell": {"a": 6.951, "c": 3.46}, "sites": [["Hf", "3f", 0.4068, 0, 0], ["Mo", "3g", 0.7397, 0, 0.5], ["As", "1a", 0, 0, 0], ["P", "2d", "1/3", "2/3", 0.5]], "relaxed_in": "r²SCAN", "before_relaxation": {"source": "a calculated one from the Open Quantum Materials Database", "space_group": "P-62m", "cell": {"a": 6.977, "c": 3.467}, "sites": [["Hf", "3f", 0.4077, 0, 0], ["Mo", "3g", 0.7392, 0, 0.5], ["As", "1a", 0, 0, 0], ["P", "2d", "1/3", "2/3", 0.5]]}}, "notes_on_the_results": {"notes": ["Through its 1 As and 4 P, Hf shares edges with 6 Hf and 6 Mo, and corners with 10 Hf (Hf–As/P–Hf 120 to 135°) and 6 Mo. Through its 2 As and 2 P, Mo shares edges with 6 Hf and 2 Mo, and corners with 6 Hf and 10 Mo (Mo–As/P–Mo 87 to 138°).", "The formation energy is relative to hcp Hf, bcc Mo, black As (not its usual form) and black P (measured enthalpies usually start from red P or else from white P, which lies higher).", "No lower state came from starting with parallel spins."]}, "run_times": {"relaxation_and_ground_state": ["The learned potential PET-MAD, first guess at the structure, which DFT may not use (9 atoms): 11 s on 4 vCPUs (Intel Xeon).", "r²SCAN single point, 5 runs (9 atoms): from 8 s (250 k-points, light settings) to 18 s (686 k-points) on 4 vCPUs (AMD EPYC), summing to 67 s.", "r²SCAN relaxation (9 atoms, 297 k-points, 6 steps): 22 s on 4 vCPUs (AMD EPYC).", "r²SCAN single point with band energies (9 atoms, 396 k-points, bands at 158 k-points): 10 s on 16 vCPUs (AMD EPYC).", "r²SCAN single point with density of states (9 atoms, 225 k-points, 1,800-point k-mesh for the density of states): 23 s on 4 vCPUs (AMD EPYC).", "r²SCAN+SOC single point with density of states (9 atoms, 225 k-points, 1,800-point k-mesh for the density of states): 58 s on 16 vCPUs (Intel Xeon).", "Together these used 26 vCPU-minutes."]}}